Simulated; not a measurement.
{"formula": "Zr2Pd9Sb", "space_group": "P4/mmm", "property": "Bader charges", "method": {"name": "r²SCAN, with Bader's analysis of the density", "program": "our DFT code", "known_error": "In our tests on over 100 crystals, our DFT code's and VASP's mean charges of an element differed by 0.01 e in the median, and by about 0.3 e at most, in perchlorates, where our DFT code's match a calculation with all the electrons."}, "notes": ["Sites are numbered by element in the order of the structure's list, and are given only where an element's atoms differ by 0.05 e or more.", "A Bader charge is not an oxidation state: in a salt it's usually smaller, and in an alloy it also counts how the atoms share the space.", "Our own script averages the atoms' charges, and gives any maximum of the density on a bond between two like atoms of a non-metal or metalloid to those atoms.", "Electrons between the atoms, as in an electride, count as an atom's unless the density has a maximum there.", "The values leave out spin–orbit coupling."], "structure": {"cell": {"a": 4.003, "c": 12.046}, "sites": [["Zr", "2g", 0, 0, 0.3338], ["Pd", "1c", 0.5, 0.5, 0], ["Pd", "2e", 0, 0.5, 0.5], ["Pd", "2h", 0.5, 0.5, 0.3352], ["Pd", "4i", 0, 0.5, 0.1715], ["Sb", "1a", 0, 0, 0]], "relaxed_in": "r²SCAN", "starting_structure": "a calculated one from the Alexandria database"}, "values": {"mean_charges_e": {"Zr": 1.82, "Pd": -0.46, "Sb": 0.5}, "charges_of_unlike_sites_e": {"Pd1": -0.24, "Pd2": -0.59, "Pd3": -0.56, "Pd4": -0.4}, "mean_basin_volumes_Å3": {"Zr": 12.4, "Pd": 16.7, "Sb": 18.0}}, "ground_state": {"method": "r²SCAN", "program": "our DFT code", "energy_above_hull_meV_per_atom": 22, "magnetic_order": "none"}, "run_times": {"this_property": ["Our DFT code, r²SCAN single point with Bader charges (12 atoms, 432 k-points): 27 s on 4 vCPUs (AMD EPYC)."]}}